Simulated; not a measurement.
{"formula": "Re4Si7", "space_group": "Cm", "property": "Bader charges", "method": {"name": "r²SCAN, with Bader's analysis of the density", "program": "our DFT code", "known_error": "In our tests on over 100 crystals, our DFT code's and VASP's mean charges of an element differed by 0.01 e in the median, and by about 0.3 e at most, in perchlorates, where our DFT code's match a calculation with all the electrons."}, "notes": ["Sites are numbered by element in the order of the structure's list, and are given only where an element's atoms differ by 0.05 e or more.", "A Bader charge is not an oxidation state: in a salt it's usually smaller, and in an alloy it also counts how the atoms share the space.", "Our own script averages the atoms' charges, and gives any maximum of the density on a bond between two like atoms of a non-metal or metalloid to those atoms.", "Electrons between the atoms, as in an electride, count as an atom's unless the density has a maximum there.", "The values leave out spin–orbit coupling."], "caution": "The crystal's structure or ground state is in some doubt; see the notes after the results.", "structure": {"cell": {"a": 23.149, "b": 3.141, "c": 8.287, "beta": 92.82}, "sites": [["Re", "2a", 0, 0, 0], ["Re", "2a", 0.1161, 0, 0.8585], ["Re", "2a", 0.2455, 0, 0.7395], ["Re", "2a", 0.3711, 0, 0.6078], ["Re", "2a", 0.4972, 0, 0.4774], ["Re", "2a", 0.6223, 0, 0.3676], ["Re", "2a", 0.7462, 0, 0.2566], ["Re", "2a", 0.8706, 0, 0.1137], ["Si", "2a", 0.0381, 0, 0.2838], ["Si", "2a", 0.0774, 0, 0.5743], ["Si", "2a", 0.1728, 0, 0.1298], ["Si", "2a", 0.2035, 0, 0.4497], ["Si", "2a", 0.3287, 0, 0.3127], ["Si", "2a", 0.3414, 0, 0.8926], ["Si", "2a", 0.4528, 0, 0.1852], ["Si", "2a", 0.5301, 0, 0.7793], ["Si", "2a", 0.5823, 0, 0.0718], ["Si", "2a", 0.6634, 0, 0.6761], ["Si", "2a", 0.7597, 0, 0.9702], ["Si", "2a", 0.7896, 0, 0.5454], ["Si", "2a", 0.9157, 0, 0.4161], ["Si", "2a", 0.9227, 0, 0.797]], "relaxed_in": "r²SCAN", "starting_structure": "a calculated one from the Materials Project"}, "values": {"mean_charges_e": {"Re": -0.74, "Si": 0.42}, "charges_of_unlike_sites_e": {"Re1": -0.81, "Re2": -0.65, "Re3": -0.73, "Re4": -0.78, "Re5": -0.76, "Re6": -0.67, "Re7": -0.87, "Re8": -0.62, "Si1": 0.59, "Si2": 0.4, "Si3": 0.36, "Si4": 0.51, "Si5": 0.43, "Si6": 0.23, "Si7": 0.45, "Si8": 0.41, "Si9": 0.42, "Si10": 0.43, "Si11": 0.37, "Si12": 0.48, "Si13": 0.43, "Si14": 0.39}, "mean_basin_volumes_Å3": {"Re": 17.5, "Si": 11.5}}, "ground_state": {"method": "r²SCAN", "program": "our DFT code", "energy_above_hull_meV_per_atom": 0, "magnetic_order": "none"}, "notes_on_the_results": {"notes": ["The remaining notes are on the crystal's structure and ground state.", "Learned potentials relaxed some other structures of this formula and put them higher, and DFT didn't calculate them, so one may still be lower.", "The ground state's bands, in r²SCAN, touch or overlap only slightly, and that functional can close a real gap."]}, "run_times": {"this_property": ["Our DFT code, r²SCAN single point with Bader charges (22 atoms, 400 k-points): 78 s on 16 vCPUs (AMD EPYC)."]}}